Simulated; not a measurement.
{"formula": "Ni2IrZn8", "space_group": "Cmmm", "property": "orbital make-up of the electronic states", "method": {"name": "r²SCAN, with Löwdin's projections of the states", "program": "our DFT code", "known_error": "In our tests on 61 crystals, our DFT code and VASP agreed within 0.05 eV on a centre and 1 point on a share nine times in ten, but another choice of orbitals often changes a share by 10 to 60% of itself, and typically moves a centre by 0.1 eV, or by 0.3 for an early metal's d and 0.7 for a metal's p."}, "notes": ["Our DFT code projects the states on free atoms' orbitals, made orthogonal by Löwdin's method, and our own script averages over energy, so counts and shares are approximate.", "A shell's centre is the mean energy of the middle 80% of its filled states, over all its element's atoms, and its marks are the means around their 10% and 90% points. Its count includes its share of the bonds, so a formally empty shell has one too.", "In our tests against measurement (in arXiv:1505.05245 and arXiv:2007.11150), r²SCAN put the d states of Zn and Cd 1.6 to 3.2 eV too high.", "Energies are from the Fermi level, and states are counted down to −12 eV, or −17 for Zn 3d. A shell may have gaps between its marks, so its centre is a mean and needn't be a level. Weight in a distant band can pull a mark far out, and the centre too.", "Densities of states are of both spins, and are converged to about 5%, except beside narrow peaks and in dips. Those at the Fermi level are averaged over about 0.1 eV, so beside a steep edge they take in its tail.", "These states are calculated without spin–orbit coupling, which would split Ir 5d."], "caution": "Some of these results are doubtful; see the notes after them.", "values": {"filled_shells": {"Ni 3d": {"electrons_per_atom": 9.1, "centre_eV": -1.77, "lower_mark_eV": -3.1, "upper_mark_eV": -0.8}, "Ir 5d": {"electrons_per_atom": 8.7, "centre_eV": -2.58, "lower_mark_eV": -5.6, "upper_mark_eV": -1.1}, "Zn 3d": {"electrons_per_atom": 10.0, "centre_eV": -7.46, "lower_mark_eV": -8.1, "upper_mark_eV": -6.9}}, "states_at_the_fermi_level_per_eV_per_atom": 0.39, "mean_states_per_eV_per_atom_in_ranges_from_the_fermi_level": {"−1.5 to 0 eV": 0.72, "−0.3 to 0 eV": 0.42, "0 to 0.3 eV": 0.36, "0 to 1.5 eV": 0.29}, "shares_at_the_fermi_level_percent": {"Ni 3d": 29, "Ir 5d": 11, "Zn 3d": 2, "the rest": 58}, "states_at_the_fermi_level_per_eV_per_atom_of_its_element": {"Ni 3d": 0.64, "Ir 5d": 0.48, "Zn 3d": 0.009}}, "structure": {"cell": {"a": 7.619, "b": 9.808, "c": 4.021}, "sites": [["Ni", "4i", 0, 0.1212, 0], ["Ir", "2c", 0.5, 0, 0.5], ["Zn", "4h", 0.1633, 0, 0.5], ["Zn", "4j", 0, 0.2447, 0.5], ["Zn", "8p", 0.1706, 0.3656, 0]], "relaxed_in": "r²SCAN", "starting_structure": "a calculated one from the Alexandria database"}, "ground_state": {"method": "r²SCAN", "program": "our DFT code", "energy_above_hull_meV_per_atom": 70, "magnetic_order": "none"}, "notes_on_the_results": {"notes": ["Within 1.5 eV of the Fermi level the density of states, per eV and atom and averaged over about 0.1 eV, is highest (1.61) at the lower end of that range. Within 1.5 eV of the Fermi level it is lowest (0.24) at +1.20 eV.", "The rest of the states lies in shells that aren't named, such as most elements' outer s, or in no orbital, as between the atoms. At the Fermi level it is so large that the named shells are a poor description. Most metals' empty p shells aren't projected on, so their neighbours' counts and shares take in part of that weight."]}, "run_times": {"this_property": ["Our DFT code, r²SCAN single point with density of states (11 atoms, 324 k-points, 1,936-point k-mesh for the density of states): 41 s on 16 vCPUs (Intel Xeon)."]}}